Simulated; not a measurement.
{"formula": "HgCd3Se4", "space_group": "P-43m", "property": "Raman spectrum", "method": {"name": "harmonic modes at Γ, from force constants by displacements in r²SCAN+rVV10, and Born charges and Raman tensors by perturbation theory in r²SCAN, with Placzek's formula for a powder's areas at 532 nm and 300 K, off resonance", "program": "The DFT code, with our own scripts for the modes, their symmetries and their areas", "known_error": "In our tests on 40 insulators, half of 110 measured Raman lines were met within 1.4%, and nine in ten within 7%."}, "notes": ["Strongest means of largest area. Widths aren't calculated, and a narrow line may stand taller.", "Stability away from Γ wasn't calculated.", "The values leave out spin–orbit coupling.", "The remaining notes are on the crystal's structure and ground state.", "Without spin–orbit coupling, a narrow gap in r²SCAN+rVV10 of a compound of Sb, Te, Hg or Tl can be too wide as well as too narrow.", "With spin–orbit coupling a gap in r²SCAN+rVV10 is usually too narrow, so it needn't be nearer the real one than the gap without."], "caution": "Some of these results are doubtful; see the notes after them.", "values": {"lines_allowed_by_symmetry": 6, "strongest_line_cm-1": null, "strongest_line_percent_of_area": null, "strongest_line_efficiency_1e-9_per_cm_per_sr": null, "total_efficiency_1e-9_per_cm_per_sr": null, "lines": [{"frequency_cm-1": 23, "symmetry": "T2", "area_percent_of_strongest": null, "kinetic_energy_and_motion": "Hg 47%, Cd 32%, Se 21%"}, {"frequency_cm-1": 127, "symmetry": "T2", "area_percent_of_strongest": null, "kinetic_energy_and_motion": "Cd 59%, Hg 25%, Se 15%"}, {"frequency_cm-1": 157, "symmetry": "T2", "area_percent_of_strongest": null, "kinetic_energy_and_motion": "Se 56%, Cd 42%; stretches Cd–Se"}, {"frequency_cm-1": 173, "symmetry": "A1", "area_percent_of_strongest": null, "kinetic_energy_and_motion": "Se 100%; stretches Hg–Se"}, {"frequency_cm-1": 176, "symmetry": "E", "area_percent_of_strongest": null, "kinetic_energy_and_motion": "Se 100%; stretches Cd–Se"}, {"frequency_cm-1": 181, "symmetry": "T2", "area_percent_of_strongest": null, "kinetic_energy_and_motion": "Se 71%, Cd 27%; stretches Cd–Se"}], "optical_modes_by_where_symmetry_allows_them": {"Raman": "A1 + E", "Raman and infrared": "4T2", "neither Raman nor infrared": "2T1"}, "mean_electronic_permittivity": 7.79}, "structure": {"cell": {"a": 6.112}, "sites": [["Hg", "1a", 0, 0, 0], ["Cd", "3c", 0, 0.5, 0.5], ["Se", "4e", 0.2516, 0.2516, 0.2516]], "relaxed_in": "r²SCAN+rVV10", "starting_structure": "a calculated one from the Alexandria database"}, "ground_state": {"method": "r²SCAN+rVV10", "program": "dft", "energy_above_hull_meV_per_atom": 9, "magnetic_order": "none"}, "notes_on_the_results": {"notes": ["In r²SCAN+rVV10 the least direct gap is only 0.56 eV, which is too small for us to rely on a response of third order. So the lines' areas are unsettled, and nothing that rests on them counts as a value.", "Its lines under 50 cm⁻¹ aren't counted among the strongest, in the shares or in the efficiencies. They lie close to the laser's own line, and their areas go nearly as the inverse square of an unsure frequency. As calculated, and in percent of the strongest line above 50 cm⁻¹, the area is 2597 at 23 cm⁻¹.", "By the unsettled areas, the line of largest area above 50 cm⁻¹, at 173 cm⁻¹ and of symmetry A1, has an efficiency of 172 × 10⁻⁹ per cm and steradian, and 32% of the area of all the transverse lines above 50 cm⁻¹. Together, they have 542 in the same unit.", "The line at 181 cm⁻¹ is 100% as strong as the strongest, so a small error could make them change places.", "With a least direct gap of only 0.56 eV in r²SCAN+rVV10, the Raman strengths are rough, and in our test a gap of 1.2 eV gave ZnO the wrong strongest line. They grow fast as a gap narrows, so any error in the gap shows in them, and a laser of 2.33 eV that is near the real gap, or above it, gives other strengths, by resonance.", "Polar modes are given at their transverse frequencies, with only the Raman area that is scattered within about 15 cm⁻¹ of those. Their longitudinal and oblique waves scatter at other frequencies, up to 199 cm⁻¹, and are left out of the lines, the total and the shares."]}, "run_times": {"this_property": ["r²SCAN+rVV10 finite-difference Γ-point phonons with their ground state (8 atoms, 256 k-points): 51 s on 16 vCPUs (AMD EPYC).", "r²SCAN DFPT permittivity and Born charges with their ground state (8 atoms, 256 k-points, 256-point k-mesh for the density and further k-points of its own for the field's response): 45 s on 16 vCPUs (Intel Xeon).", "r²SCAN DFPT Raman tensors and χ⁽²⁾ with their ground state (8 atoms, 4×4×4 k-mesh, 9×9×9 k-mesh for the density and further k-points of its own for the field's response): 2.8 min on 16 vCPUs (AMD EPYC).", "Together these used 70 vCPU-minutes."]}}